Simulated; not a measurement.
{"formula": "Y2Mn5Co12", "space_group": "R-3m", "property": "magnetic ground state among collinear orders", "method": {"name": "r²SCAN", "program": "dft", "known_error": "On metals of V to Ni other than oxides and halides in our tests, it told rightly whether a magnet has a net moment or is an antiferromagnet in 82 of 96, made strong magnets' net moments 14% too large on average, and gave moments to 13 of 22 that have no magnetic order. Its competing phases and elements may have used one too. Put on one zero, their energies agreed within 0.13 meV per atom in nine of ten, but about one magnetic run in fifty ended in another state."}, "notes": ["The moments are spins alone, and a site's is that within a sphere whose radius is about 0.4 of its atom's shortest bond.", "A label such as Mn1 counts that element's sites, in the structure's order.", "Moments that are too large can reverse the polarisation's sign, as they do in iron.", "r²SCAN puts the magnetic metals Cr, Fe and Co too low in energy beside many of their compounds, so one that has been made can seem unstable, most of all where that element is among its competing phases.", "In our tests r²SCAN made most magnetic metals' net moments too large, a few by over half. A weak moment can be several times too large, and even a large one may not be real."], "caution": "Some of these results are doubtful; see the notes after them.", "structure": {"cell": {"a": 8.464, "c": 12.39}, "sites": [["Y", "6c", 0, 0, 0.3419], ["Mn", "6c", 0, 0, 0.1001], ["Mn", "9d", 0.5, 0, 0.5], ["Co", "18f", 0.2879, 0, 0], ["Co", "18h", 0.1696, 0.8304, 0.1723]], "relaxed_in": "r²SCAN", "starting_structure": "a calculated one from the Materials Project"}, "values": {"magnetic_order": "ferromagnetic", "kind_of_order_is_decided_in_this_method": true, "net_moment_μB_per_formula_unit": 36.09, "magnetisation_T": 1.64, "site_moments_μB": {"Y": -0.28, "Mn1": 3.53, "Mn2": 3.07, "Co1": 1.9, "Co2": 1.89}, "spin_polarisation_at_fermi_level_percent": -31, "list_of_orders": [{"order": "parallel spins", "energy_meV_per_magnetic_atom": 0}, {"order": "spins opposed in none of the Co1–Mn2 pairs at 2.42 Å and all of the Mn1–Mn2 pairs at 2.58 Å", "energy_meV_per_magnetic_atom": 40}, {"order": "spins opposed in 1/3 of the Co1–Mn2 pairs at 2.42 Å and half of the Mn1–Mn2 pairs at 2.58 Å", "energy_meV_per_magnetic_atom": 65}, {"order": "Co opposed to Mn (spins opposed in all of the Co1–Mn2 pairs at 2.42 Å and none of the Mn1–Mn2 pairs at 2.58 Å)", "energy_meV_per_magnetic_atom": 216}]}, "ground_state": {"method": "r²SCAN", "program": "dft", "energy_above_hull_meV_per_atom": 110}, "notes_on_the_results": {"notes": ["By their coarse meshes of k-points, the list's energies can be several meV off.", "The polarisation is averaged over about 0.1 eV, and is negative since it favours the minority spin.", "The opposed moments on Y are too small to count in the order's name, and over 0.5 μB they would make it ferrimagnetic.", "This is the lowest state found from 13 collinear starts. The list's distances and energies, per Mn or Co atom, are from rougher runs with fewer k-points, on the structure relaxed from parallel spins. With the two compared states relaxed and with the full k-points, the best other state lies 34 meV per Mn or Co atom higher. The list leaves out further states, from +95 up."]}}